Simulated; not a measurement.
{"formula": "Hf2ZrGa2", "space_group": "P4/mbm", "property": "electric field gradients and quadrupole couplings", "method": {"name": "r²SCAN", "program": "dft", "known_error": "In our tests on 74 crystals, none a known magnet or with a U, 83 quadrupole couplings lay typically 10% from the measured ones, but small ones can be far off, and in four salts with nearly degenerate d orbitals Fe's Mössbauer splittings were mostly 1.6 to 3 times too large."}, "notes": ["The gradients are for atoms at rest. Vzz is the tensor's principal value of largest size. A coupling is the size of eQVzz/h, for the isotope's tabulated quadrupole moment Q (Stone, IAEA, INDC(NDS)-0833, 2021).", "Spin–orbit coupling is left out, which can move the gradients at and beside Hf. In our tests it moved some heavy elements' by next to nothing, and Bi's in Bi₂Se₃ by over half.", "The gradients are those of the magnetic state, whose order, uneven filling of the orbitals or slight distortion can give a site a gradient or an asymmetry that the structure's symmetry forbids. Where it makes a site's atoms differ, the largest is given. An NQR line leaves out the hyperfine field of that order, which would split it."], "caution": "Some of these results are doubtful; see the notes after them.", "values": {"sites": {"Hf": {"Vzz_1e21_V_per_m2": 7.11, "asymmetry": 0.71, "isotope": "177Hf", "quadrupole_coupling_size_MHz": 579, "highest_NQR_line_MHz": 117}, "Zr": {"Vzz_1e21_V_per_m2": 5.26, "asymmetry": 0.0, "isotope": "91Zr", "quadrupole_coupling_size_MHz": 22.4, "highest_NQR_line_MHz": 6.72}, "Ga": {"Vzz_1e21_V_per_m2": -3.38, "asymmetry": 0.36, "Vzz_axis": "at right angles to c", "isotope": "69Ga", "quadrupole_coupling_size_MHz": 14.0, "highest_NQR_line_MHz": 7.14}}}, "structure": {"cell": {"a": 7.278, "c": 3.666}, "sites": [["Hf", "4g", 0.177, 0.677, 0], ["Zr", "2b", 0, 0, 0.5], ["Ga", "4h", 0.3778, 0.8778, 0.5]], "relaxed_in": "r²SCAN", "starting_structure": "a calculated one from the Alexandria database"}, "ground_state": {"method": "r²SCAN", "program": "dft", "energy_above_hull_meV_per_atom": 38, "magnetic_order": "antiferromagnetic"}, "notes_on_the_results": {"notes": ["By Löwdin's projections, Ga's p orbital along the axis of Vzz holds 0.95 electrons, and the two across it 0.84 each on average. These counts move charge from anions to cations, so they compare only between sites with like neighbours, and to about 0.03 electron. In our tests an imbalance of under 0.2 electron followed the gradient poorly.", "At Hf and Zr, a coarser mesh of k-points may change the gradient by up to a quarter, or by 0.04 × 10²¹ V/m² where it is small.", "The remaining notes are on the crystal's structure and ground state.", "DFT often gives a metal weak moments that the real one lacks, so this one's may not be real."]}, "run_times": {"this_property": ["r²SCAN single point with electric field gradients, 2 runs (20 atoms, spin-polarised): 69 s (250 k-points) and 99 s (490 k-points) on 16 vCPUs (AMD EPYC).", "r²SCAN single point (20 atoms, 250 k-points, spin-polarised): 88 s on 16 vCPUs (AMD EPYC).", "Together these used 68 vCPU-minutes."]}}